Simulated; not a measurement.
{"formula": "Sc4SeS5", "space_group": "C2/m", "property": "infrared spectrum", "method": {"name": "r²SCAN, from the harmonic vibrations at Γ and the Born charges", "program": "dft", "known_error": "In our tests of r²SCAN on 200 measured infrared and Raman lines of 41 crystals, half of the frequencies were within 1.6% and nine in ten within 7%, soft ones worst, but no intensity was compared with a measurement."}, "notes": ["By symmetry, the optical modes are 8Ag + 4Bg, seen in Raman spectra alone; and 5Au + 10Bu, seen in infrared spectra alone.", "Only a few kinds of bond are examined in naming a mode's motion, so it may also stretch others.", "The lines are at their harmonic, transverse frequencies. Stability away from Γ wasn't calculated. Intensities are areas, averaged over directions and for a mole of the formula as it's written. A relative one has the largest as 100, and is null where symmetry forbids the line. Brackets give the direction of the field that is absorbed. Only the main shares of the kinetic energy are given."], "caution": "Some of these results are doubtful; see the notes after them.", "values": {"infrared_active_lines": 15, "strongest_line_cm-1": 291, "its_intensity_km_per_mol": 2115, "total_intensity_km_per_mol": 8306, "highest_polar_longitudinal_frequency_cm-1": 426, "lines": [{"frequency_cm-1": 94, "symmetry": "Au (∥ b)", "relative_intensity": 1, "raman_active": false, "kinetic_energy": "Sc 56%, S 31%"}, {"frequency_cm-1": 98, "symmetry": "Bu (⊥ b)", "relative_intensity": 2, "raman_active": false, "kinetic_energy": "Sc 48%, S 33%, Se 19%"}, {"frequency_cm-1": 100, "symmetry": "Ag", "relative_intensity": null, "raman_active": true, "kinetic_energy": "Sc 57%, S 43%"}, {"frequency_cm-1": 108, "symmetry": "Bg", "relative_intensity": null, "raman_active": true, "kinetic_energy": "Sc 55%, S 45%"}, {"frequency_cm-1": 121, "symmetry": "Bu (⊥ b)", "relative_intensity": 0, "raman_active": false, "kinetic_energy": "S 85%"}, {"frequency_cm-1": 126, "symmetry": "Ag", "relative_intensity": null, "raman_active": true, "kinetic_energy": "Sc 62%, S 38%"}, {"frequency_cm-1": 151, "symmetry": "Bg", "relative_intensity": null, "raman_active": true, "kinetic_energy": "Sc 97%"}, {"frequency_cm-1": 155, "symmetry": "Bu (⊥ b)", "relative_intensity": 13, "raman_active": false, "kinetic_energy": "Se 43%, Sc 33%, S 24%"}, {"frequency_cm-1": 158, "symmetry": "Au (∥ b)", "relative_intensity": 15, "raman_active": false, "kinetic_energy": "Se 67%, Sc 27%"}, {"frequency_cm-1": 172, "symmetry": "Bu (⊥ b)", "relative_intensity": 10, "raman_active": false, "kinetic_energy": "Se 57%, Sc 26%, S 17%"}, {"frequency_cm-1": 190, "symmetry": "Au (∥ b)", "relative_intensity": 14, "raman_active": false, "kinetic_energy": "S 86%"}, {"frequency_cm-1": 193, "symmetry": "Bg", "relative_intensity": null, "raman_active": true, "kinetic_energy": "S 90%"}, {"frequency_cm-1": 198, "symmetry": "Bu (⊥ b)", "relative_intensity": 23, "raman_active": false, "kinetic_energy": "Sc 54%, S 23%, Se 23%"}, {"frequency_cm-1": 213, "symmetry": "Ag", "relative_intensity": null, "raman_active": true, "kinetic_energy": "Sc 72%, S 28%"}, {"frequency_cm-1": 243, "symmetry": "Au (∥ b)", "relative_intensity": 90, "raman_active": false, "kinetic_energy": "S 60%, Sc 40%", "motion": "stretches Sc–S"}, {"frequency_cm-1": 246, "symmetry": "Ag", "relative_intensity": null, "raman_active": true, "kinetic_energy": "S 87%"}, {"frequency_cm-1": 251, "symmetry": "Bg", "relative_intensity": null, "raman_active": true, "kinetic_energy": "S 62%, Sc 38%", "motion": "stretches Sc–S"}, {"frequency_cm-1": 257, "symmetry": "Au (∥ b)", "relative_intensity": 18, "raman_active": false, "kinetic_energy": "S 78%, Sc 22%", "motion": "stretches Sc–S"}, {"frequency_cm-1": 258, "symmetry": "Bu (⊥ b)", "relative_intensity": 63, "raman_active": false, "kinetic_energy": "S 56%, Sc 40%", "motion": "stretches Sc–S"}, {"frequency_cm-1": 277, "symmetry": "Bu (⊥ b)", "relative_intensity": 26, "raman_active": false, "kinetic_energy": "S 90%", "motion": "stretches Sc–S"}, {"frequency_cm-1": 291, "symmetry": "Bu (⊥ b)", "relative_intensity": 100, "raman_active": false, "kinetic_energy": "S 71%, Sc 28%", "motion": "stretches Sc–S"}, {"frequency_cm-1": 294, "symmetry": "Ag", "relative_intensity": null, "raman_active": true, "kinetic_energy": "Sc 53%, S 47%", "motion": "stretches Sc–S"}, {"frequency_cm-1": 301, "symmetry": "Ag", "relative_intensity": null, "raman_active": true, "kinetic_energy": "Sc 63%, S 37%", "motion": "stretches Sc–S"}, {"frequency_cm-1": 322, "symmetry": "Bu (⊥ b)", "relative_intensity": 11, "raman_active": false, "kinetic_energy": "Sc 53%, S 47%", "motion": "stretches Sc–S"}, {"frequency_cm-1": 336, "symmetry": "Bu (⊥ b)", "relative_intensity": 6, "raman_active": false, "kinetic_energy": "S 76%, Sc 21%", "motion": "stretches Sc–S"}, {"frequency_cm-1": 343, "symmetry": "Ag", "relative_intensity": null, "raman_active": true, "kinetic_energy": "S 91%", "motion": "stretches Sc–S"}, {"frequency_cm-1": 356, "symmetry": "Ag", "relative_intensity": null, "raman_active": true, "kinetic_energy": "Sc 71%, S 29%", "motion": "stretches Sc–S"}]}, "structure": {"cell": {"a": 16.132, "b": 3.732, "c": 7.65, "beta": 105.49}, "sites": [["Sc", "4i", 0.1809, 0, 0.1175], ["Sc", "4i", 0.495, 0, 0.7297], ["Se", "2a", 0, 0, 0], ["S", "2c", 0, 0, 0.5], ["S", "4i", 0.3386, 0, 0.1343], ["S", "4i", 0.3379, 0, 0.674]], "relaxed_in": "r²SCAN", "starting_structure": "a calculated one from the Alexandria database"}, "ground_state": {"method": "r²SCAN", "program": "dft", "energy_above_hull_meV_per_atom": 95, "magnetic_order": "none"}, "notes_on_the_results": {"notes": ["The second strongest line, at 243 cm⁻¹, is 90% as strong as the strongest, so a small error could make them change places.", "The Born charges, as means over directions and each element's atoms, are 3.94 for Sc, −2.61 for Se and −2.63 for S. A line's dipole needn't follow from the mean Born charges, since their principal values run from 2.06 to 4.65 for Sc and from −4.46 to −0.65 for S.", "The remaining notes are on the crystal's structure and ground state.", "In r²SCAN, a gap as narrow as this crystal's is often half the real one, or less."]}, "run_times": {"this_property": ["r²SCAN DFPT Γ-point phonons, permittivity and Born charges with their ground state (10 atoms, 200 k-points, further k-points of its own for the field's response): 2.8 min on 16 vCPUs (Intel Xeon)."]}}